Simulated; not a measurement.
{"formula": "CaFeB14", "space_group": "Imma", "property": "Bader charges", "method": {"name": "r²SCAN, with Bader's analysis of the density", "program": "our DFT code", "known_error": "In our tests on over 100 crystals, our DFT code's and VASP's mean charges of an element differed by 0.01 e in the median, and by about 0.3 e at most, in perchlorates, where our DFT code's match a calculation with all the electrons."}, "notes": ["Sites are numbered by element in the order of the structure's list, and are given only where an element's atoms differ by 0.05 e or more.", "A Bader charge is not an oxidation state: in a salt it's usually smaller, and in an alloy it also counts how the atoms share the space.", "Our own script averages the atoms' charges, and gives any maximum of the density on a bond between two like atoms of a non-metal or metalloid to those atoms.", "The remaining notes are on the crystal's structure and ground state.", "r²SCAN puts the magnetic metals Cr, Fe and Co too low in energy beside many of their compounds, so one that has been made can seem unstable, most of all where that element is among its competing phases.", "In an intermetallic compound, boride, carbide or silicide of a transition metal, the gap in r²SCAN can be too wide as well as too narrow.", "r²SCAN can choose the wrong magnetic order, or give one to a crystal that really has none."], "structure": {"cell": {"a": 5.861, "b": 10.522, "c": 8.281}, "sites": [["Ca", "4e", 0, 0.25, 0.64], ["Fe", "4c", 0.25, 0.25, 0.25], ["B", "8h", 0, 0.0876, 0.1671], ["B", "8h", 0, 0.1402, 0.3716], ["B", "8h", 0, 0.1659, 0.9664], ["B", "16j", 0.1597, 0.0584, 0.8384], ["B", "16j", 0.2481, 0.0792, 0.0453]], "relaxed_in": "r²SCAN", "starting_structure": "a calculated one from the Alexandria database"}, "values": {"mean_charges_e": {"Ca": 1.44, "Fe": 0.91, "B": -0.17}, "charges_of_unlike_sites_e": {"B1": -0.24, "B2": -0.35, "B3": -0.07, "B4": -0.17, "B5": -0.1}, "mean_basin_volumes_Å3": {"Ca": 11.5, "Fe": 8.8, "B": 7.7}}, "ground_state": {"method": "r²SCAN", "program": "our DFT code", "energy_above_hull_meV_per_atom": 53, "magnetic_order": "antiferromagnetic"}, "run_times": {"this_property": ["Our DFT code, r²SCAN single point with Bader charges (64 atoms, 80 k-points, spin-polarised): 88 s on 16 vCPUs (AMD EPYC)."]}}